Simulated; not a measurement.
{"formula": "Na2Ti(OH)6", "space_group": "R-3", "property": "spin–orbit splittings at the band edges", "method": {"name": "r²SCAN with spin–orbit coupling", "program": "dft", "known_error": "In our tests on 11 semiconductors with no atom heavier than tellurium, r²SCAN's split-off energies were typically 5% under the measured ones (in Carrier and Wei, arXiv:cond-mat/0403409), while its gaps are usually too narrow, and its spin splittings have had only one test against measurement (Sakano et al., arXiv:1205.3005)."}, "notes": ["The bands, and so the gap, were made self-consistent with spin–orbit coupling, with no atom moved.", "The crystal has an inversion, which with time reversal keeps every level twofold, so no band's spins are split.", "Coordinates of k are in the reciprocal axes of the conventional cell.", "The remaining notes are on the crystal's structure and ground state.", "In a wide-gap oxide of Ti, V, Nb, Ta, Mo or W, the gap in r²SCAN+rVV10 is typically 0 to 15% below the measured edge of absorption, by our tests."], "values": {"r²SCAN_gap_without_the_coupling_eV": 3.78, "r²SCAN_gap_with_the_coupling_eV": 3.78, "valence_top_at": "near k = (0.58, −0.5, 0.33)", "conduction_bottom_at": "zone-boundary point k = (0, 0, 1.5)", "valence_spin_splitting_meV": 0, "valence_spin_splitting_coefficient_α_eV_Å": 0, "conduction_spin_splitting_meV": 0, "conduction_spin_splitting_coefficient_α_eV_Å": 0}, "structure": {"cell": {"a": 5.744, "c": 13.805}, "sites": [["Na", "6c", 0, 0, 0.3311], ["Ti", "3a", 0, 0, 0], ["O", "18f", -0.004, 0.2812, 0.9192], ["H", "18f", 0.0495, 0.772, 0.1476]], "relaxed_in": "r²SCAN+rVV10", "starting_structure": "a calculated one from the Open Quantum Materials Database"}, "ground_state": {"method": "r²SCAN+rVV10", "program": "dft", "energy_above_hull_meV_per_atom": 21, "magnetic_order": "none"}, "notes_on_the_results": {"notes": ["Without the coupling, neither edge is a threefold level that lies clear of the other bands, so no split-off energy is given."]}, "run_times": {"this_property": ["r²SCAN single point, 2 runs (15 atoms): 5 s (4×4×4 k-mesh) and 14 s (7×7×7 k-mesh) on 4 vCPUs (Intel Xeon).", "r²SCAN single point with band energies, 2 runs (15 atoms, 4×4×4 k-mesh): 10 s (bands at 64 k-points) and 14 s (bands at 90 k-points) on 4 vCPUs (Intel Xeon).", "r²SCAN+SOC single point with band energies (15 atoms, 4×4×4 k-mesh, with a search for the band edges over many further k-points): 7 s on 16 vCPUs (Intel Xeon).", "Together these used 4.7 vCPU-minutes."]}}